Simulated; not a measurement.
{"formula": "Ti2Ni9Sb", "space_group": "P4/mmm", "property": "electric field gradients and quadrupole couplings", "method": {"name": "r²SCAN", "program": "our DFT code", "known_error": "In our tests on 74 crystals, 83 quadrupole couplings of various elements lay typically 10% from the measured ones, and within 25% four times in five, though small ones can be far off."}, "notes": ["The gradients are for atoms at rest. Vzz is the tensor's principal value of largest size. A coupling is the size of eQVzz/h, for the isotope's tabulated quadrupole moment Q (Stone, IAEA, INDC(NDS)-0833, 2021). A site's number counts its element's sites in the structure's order.", "Spin–orbit coupling is left out, which can move the gradients at and beside Sb. In our tests it moved some heavy elements' by next to nothing, and Bi's in Bi₂Se₃ by over half.", "The gradient at Ni1, Ni2, Ni3 and Ni4 is less sure than the known error says. In our repeats of gradients over 0.3 × 10²¹ V/m² that passed our other checks, our DFT code's and VASP's sizes differed by over a quarter at 17 of 48 sites of Ni and 12 of 44 of Ir, against 4% of all others."], "caution": "Some of these results are doubtful; see the notes after them.", "structure": {"cell": {"a": 3.618, "c": 10.809}, "sites": [["Ti", "2g", 0, 0, 0.3376], ["Ni", "1c", 0.5, 0.5, 0], ["Ni", "2e", 0, 0.5, 0.5], ["Ni", "2h", 0.5, 0.5, 0.3366], ["Ni", "4i", 0, 0.5, 0.1757], ["Sb", "1a", 0, 0, 0]], "relaxed_in": "r²SCAN", "starting_structure": "a calculated one from the Alexandria database"}, "values": {"sites": {"Ti": {"Vzz_1e21_V_per_m2": 0.06, "asymmetry": 0.0, "isotope": "49Ti", "quadrupole_coupling_size_MHz": 0.356, "highest_NQR_line_MHz": 0.076}, "Ni1": {"Vzz_1e21_V_per_m2": -4.09, "asymmetry": 0.0, "isotope": "61Ni", "quadrupole_coupling_size_MHz": 16.0, "highest_NQR_line_MHz": 8.01}, "Ni2": {"Vzz_1e21_V_per_m2": -3.44, "asymmetry": 0.09, "isotope": "61Ni", "quadrupole_coupling_size_MHz": 13.5, "highest_NQR_line_MHz": 6.75}, "Ni3": {"Vzz_1e21_V_per_m2": -4.03, "asymmetry": 0.0, "isotope": "61Ni", "quadrupole_coupling_size_MHz": 15.8, "highest_NQR_line_MHz": 7.89}, "Ni4": {"Vzz_1e21_V_per_m2": -4.2, "asymmetry": 0.34, "isotope": "61Ni", "quadrupole_coupling_size_MHz": 16.4, "highest_NQR_line_MHz": 8.38}, "Sb": {"Vzz_1e21_V_per_m2": 4.67, "asymmetry": 0.0, "Vzz_axis": "along c", "isotope": "121Sb", "quadrupole_coupling_size_MHz": 61.3, "highest_NQR_line_MHz": 18.4}}}, "ground_state": {"method": "r²SCAN", "program": "our DFT code", "energy_above_hull_meV_per_atom": 19, "magnetic_order": "none"}, "notes_on_the_results": {"notes": ["By Löwdin's projections, Sb's p orbital along the axis of Vzz holds 1.23 electrons, and the two across it 1.23 each on average. These counts move charge from anions to cations, so they compare only between sites with like neighbours, and to about 0.03 electron. In our tests an imbalance of under 0.2 electron followed the gradient poorly.", "At Ti, Ni1, Ni2, Ni3 and Ni4, a coarser mesh of k-points may change the gradient by up to a quarter, or by 0.04 × 10²¹ V/m² where it is small."]}, "run_times": {"this_property": ["Our DFT code, r²SCAN single point with electric field gradients (12 atoms, 1,296 k-points): 17 s on 16 vCPUs (AMD EPYC).", "Our DFT code, r²SCAN single point with electric field gradients (12 atoms, 588 k-points): 28 s on 4 vCPUs (AMD EPYC).", "Our DFT code, r²SCAN single point (12 atoms, 588 k-points): 69 s on 4 vCPUs (Intel Xeon).", "Together these used 11 vCPU-minutes."]}}